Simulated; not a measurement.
{"series": "A radical breaks one of a surface atom's bonds (the etchant: H; the atom's end groups: Br; the atom's bonds to the solid: 3; the atom that the radical attacks: the reacting one; the kind of bond: one to the solid)", "what_changes": "the surface and its site, and where an atom has unlike bonds the one that breaks", "about": "These values are gathered from the members' own records, and the series may have further members that aren't given here. A pair of members is compared in the methods that have both. The methods disagree on it if two put it in opposite orders, each by more than any stated margin, and it's otherwise too close to tell if one is within that margin. Signs are counted likewise. A percentage is null where the mean size is within the margin. Agreement between methods doesn't show that they're right.", "quantities": [{"quantity": "the adsorption energy, in eV", "methods_and_checks": [{"for": ["Si(100)-(2×1), with one Br on each dimer atom; site 1; (*Si)₂(*SiBr)SiBr; bond to *Si (a back bond)"], "about": "Plane-wave PAW DFT on slabs in the DFT code, with no zero-point terms. A learned potential proposed the structures, r²SCAN+rVV10 converged them, and any other method is a single point on those. For five abstractions of H from silanes and germane by H or Br atoms in the gas, whose measured activation energies are 0.03 to 0.22 eV, r²SCAN+rVV10 and HSE06-D3(BJ) gave no barrier, and CCSD(T) on r²SCAN+rVV10's paths was 67% too low, so all missed our mark. The highest step of one atom's removal didn't predict the measured activation energies of eight whole etches of Si and SiO₂, and missed our mark. Three of those, all by halogens or their atoms, had a stage for which no path to a stable product was found, and the other five were off by 0.8 eV on average (about 80%). RPBE has no dispersion term, so can put a state that dispersion binds, as it does a large adsorbed molecule, far too high. The methods' agreement is therefore also counted without it. A value “on a cluster” is a hybrid's on the slab, corrected to the named method on a cluster that is cut from it, and so isn't independent of that hybrid's."}, {"for": ["Si(100)-(2×1), with one Br on each dimer atom; site 1; (*Si)₂(*SiBr)SiBr; bond to *SiBr (a dimer bond)"], "about": "Plane-wave PAW DFT on slabs in the DFT code, with no zero-point terms. A learned potential proposed the structures, r²SCAN+rVV10 converged them, and any other method is a single point on those. For five abstractions of H from silanes and germane by H or Br atoms in the gas, whose measured activation energies are 0.03 to 0.22 eV, r²SCAN+rVV10 and HSE06-D3(BJ) gave no barrier, and CCSD(T) on r²SCAN+rVV10's paths was 67% too low, so all missed our mark. The highest step of one atom's removal didn't predict the measured activation energies of eight whole etches of Si and SiO₂, and missed our mark. Three of those, all by halogens or their atoms, had a stage for which no path to a stable product was found, and the other five were off by 0.8 eV on average (about 80%). RPBE has no dispersion term, so can put a state that dispersion binds, as it does a large adsorbed molecule, far too high. The methods' agreement is therefore also counted without it."}], "members": [{"member": "Si(100)-(2×1), with one Br on each dimer atom; site 1; (*Si)₂(*SiBr)SiBr; bond to *Si (a back bond)", "note": "Its own record lists a doubt.", "r²SCAN+rVV10": -0.09, "CCSD(T) on a cluster": -0.03, "HSE06-D3(BJ)": -0.03, "rev-vdW-DF2": -0.08, "RPBE": 0.09, "ωB97M-V on a cluster": 0.0}, {"member": "Si(100)-(2×1), with one Br on each dimer atom; site 1; (*Si)₂(*SiBr)SiBr; bond to *SiBr (a dimer bond)", "note": "Its own record lists a doubt. One of its states has partly filled levels, and so no true spin state.", "r²SCAN+rVV10": -0.09, "HSE06-D3(BJ)": -0.03, "rev-vdW-DF2": -0.08, "RPBE": 0.09}], "agreement": {"margin": 0.03, "all methods but CCSD(T) on a cluster and RPBE and ωB97M-V on a cluster": {"on_each_member's_sign": {"agree": 0, "disagree": 0, "too_close_to_tell": 2}, "on_each_pair's_order": {"agree": 0, "disagree": 0, "too_close_to_tell": 1}}, "all methods": {"on_each_member's_sign": {"agree": 0, "disagree": 2}, "on_each_pair's_order": {"agree": 0, "disagree": 0, "too_close_to_tell": 1}}, "HSE06-D3(BJ) against r²SCAN+rVV10": {"on_each_member's_sign": {"agree": 0, "disagree": 0, "too_close_to_tell": 2}, "on_each_pair's_order": {"agree": 0, "disagree": 0, "too_close_to_tell": 1}, "mean_difference": 0.06, "mean_absolute_difference_as_percent_of_the_mean_size": 66.7, "mean_absolute_difference_in_changes_between_members_as_percent_of_their_mean_size": null}, "rev-vdW-DF2 against r²SCAN+rVV10": {"on_each_member's_sign": {"agree": 2, "disagree": 0}, "on_each_pair's_order": {"agree": 0, "disagree": 0, "too_close_to_tell": 1}, "mean_difference": 0.01, "mean_absolute_difference_as_percent_of_the_mean_size": 11.1, "mean_absolute_difference_in_changes_between_members_as_percent_of_their_mean_size": null}, "RPBE against r²SCAN+rVV10": {"on_each_member's_sign": {"agree": 0, "disagree": 2}, "on_each_pair's_order": {"agree": 0, "disagree": 0, "too_close_to_tell": 1}, "mean_difference": 0.18, "mean_absolute_difference_as_percent_of_the_mean_size": 200.0, "mean_absolute_difference_in_changes_between_members_as_percent_of_their_mean_size": null}}}, {"quantity": "the reaction energy, in eV", "methods_and_checks": [{"for": ["Si(100)-(2×1), with one Br on each dimer atom; site 1; (*Si)₂(*SiBr)SiBr; bond to *Si (a back bond)"], "about": "Plane-wave PAW DFT on slabs in the DFT code, with no zero-point terms. A learned potential proposed the structures, r²SCAN+rVV10 converged them, and any other method is a single point on those. For five abstractions of H from silanes and germane by H or Br atoms in the gas, whose measured activation energies are 0.03 to 0.22 eV, r²SCAN+rVV10 and HSE06-D3(BJ) gave no barrier, and CCSD(T) on r²SCAN+rVV10's paths was 67% too low, so all missed our mark. The highest step of one atom's removal didn't predict the measured activation energies of eight whole etches of Si and SiO₂, and missed our mark. Three of those, all by halogens or their atoms, had a stage for which no path to a stable product was found, and the other five were off by 0.8 eV on average (about 80%). RPBE has no dispersion term, so can put a state that dispersion binds, as it does a large adsorbed molecule, far too high. The methods' agreement is therefore also counted without it. A value “on a cluster” is a hybrid's on the slab, corrected to the named method on a cluster that is cut from it, and so isn't independent of that hybrid's."}, {"for": ["Si(100)-(2×1), with one Br on each dimer atom; site 1; (*Si)₂(*SiBr)SiBr; bond to *SiBr (a dimer bond)", "Si(111), with one Br on each top Si atom; site 1; (*Si)₃SiBr; bond to *Si (a back bond)"], "about": "Plane-wave PAW DFT on slabs in the DFT code, with no zero-point terms. A learned potential proposed the structures, r²SCAN+rVV10 converged them, and any other method is a single point on those. For five abstractions of H from silanes and germane by H or Br atoms in the gas, whose measured activation energies are 0.03 to 0.22 eV, r²SCAN+rVV10 and HSE06-D3(BJ) gave no barrier, and CCSD(T) on r²SCAN+rVV10's paths was 67% too low, so all missed our mark. The highest step of one atom's removal didn't predict the measured activation energies of eight whole etches of Si and SiO₂, and missed our mark. Three of those, all by halogens or their atoms, had a stage for which no path to a stable product was found, and the other five were off by 0.8 eV on average (about 80%). RPBE has no dispersion term, so can put a state that dispersion binds, as it does a large adsorbed molecule, far too high. The methods' agreement is therefore also counted without it."}], "members": [{"member": "Si(100)-(2×1), with one Br on each dimer atom; site 1; (*Si)₂(*SiBr)SiBr; bond to *Si (a back bond)", "note": "Its own record lists a doubt.", "r²SCAN+rVV10": -0.8, "CCSD(T) on a cluster": -0.71, "HSE06-D3(BJ)": -0.74, "rev-vdW-DF2": -0.89, "RPBE": -0.49, "ωB97M-V on a cluster": -0.78}, {"member": "Si(100)-(2×1), with one Br on each dimer atom; site 1; (*Si)₂(*SiBr)SiBr; bond to *SiBr (a dimer bond)", "note": "Its own record lists a doubt. One of its states has partly filled levels, and so no true spin state. It's to the lowest product found. The first search's product gives -0.89 eV in r²SCAN+rVV10.", "r²SCAN+rVV10": -1.24, "HSE06-D3(BJ)": -1.18, "rev-vdW-DF2": -1.31, "RPBE": -0.93}, {"member": "Si(111), with one Br on each top Si atom; site 1; (*Si)₃SiBr; bond to *Si (a back bond)", "note": "Its own record lists a doubt. One of its states has partly filled levels, and so no true spin state. It ends as Si46–H73–Si45, with the radical bridging the two atoms whose bond has parted.", "HSE06-D3(BJ)": -0.41, "rev-vdW-DF2": -0.72, "RPBE": -0.43}]}]}